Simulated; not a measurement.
{"formula": "KHgSbS3", "space_group": "C2/c", "property": "dielectric response", "method": {"name": "r²SCAN perturbation theory for the field, and r²SCAN+rVV10 finite displacements for the vibrations, at 0 K", "program": "dft", "known_error": "In our tests against measurements, in r²SCAN, electronic permittivities of main-group and closed-shell compounds were typically 4% too high (65 crystals), and static ones under 20 were 4% off (85, mostly measured at room temperature)."}, "notes": ["The indices and the reflectance, at normal incidence, hold well below the gap and above the vibrations, and the polarisability is by Clausius and Mossotti's relation. A single permittivity is a mean over directions, and the single index and the reflectance follow from the mean electronic permittivity. The principal indices are listed lowest first, and the birefringence is their spread.", "Tensors have x along a and y in the plane of a and b, and a Born tensor is that of the atom at its site's listed position, with a row for each direction of the field. An element's sites are numbered in the structure's order.", "The listed frequencies are harmonic, at Γ and transverse, with each degenerate set given once. Stability away from Γ wasn't calculated.", "The values leave out spin–orbit coupling.", "The remaining notes are on the crystal's structure and ground state.", "The gap in r²SCAN+rVV10 is typically 20 to 30% too narrow, by our tests."], "caution": "Some of these results are doubtful; see the notes after them.", "structure": {"cell": {"a": 9.018, "b": 8.582, "c": 16.936, "beta": 104.74}, "sites": [["K", "8f", 0.1791, 0.0677, 0.0798], ["Hg", "4e", 0, 0.3021, 0.25], ["Hg", "4e", 0, 0.8196, 0.25], ["Sb", "8f", 0.1696, 0.4175, 0.5942], ["S", "8f", 0.0287, 0.2255, 0.8972], ["S", "8f", 0.1092, 0.256, 0.3971], ["S", "8f", 0.2359, 0.4976, 0.7339]], "relaxed_in": "r²SCAN+rVV10", "starting_structure": "a measured one from the Crystallography Open Database"}, "values": {"static_permittivity": 14.0, "electronic_permittivity": 5.96, "ionic_permittivity": 8.02, "refractive_index": 2.44, "principal_refractive_indices": [2.388, 2.421, 2.513], "birefringence": 0.125, "reflectance_below_the_gap": 0.175, "electronic_polarisability_Å3_per_formula_unit": 23.6, "static_permittivity_tensor": [[16.7, 0, 0.1], [0, 15.6, 0], [0.1, 0, 9.6]], "electronic_permittivity_tensor": [[6.31, 0, -0.04], [0, 5.7, 0], [-0.04, 0, 5.87]], "born_charges_e": [{"site": "K", "mean": 1.27, "tensor": [[1.17, -0.06, -0.02], [-0.05, 1.21, 0], [-0.05, -0.07, 1.43]]}, {"site": "Hg1", "mean": 2.41, "tensor": [[2.74, 0, 0.53], [0, 2.23, 0], [-0.15, 0, 2.27]]}, {"site": "Hg2", "mean": 2.33, "tensor": [[2.82, 0, -0.53], [0, 2.18, 0], [0.21, 0, 1.97]]}, {"site": "Sb", "mean": 2.47, "tensor": [[2.76, 0, 0], [-0.07, 2.23, 1.45], [-0.07, 0.33, 2.41]]}, {"site": "S1", "mean": -1.88, "tensor": [[-2.16, 0.98, 0.26], [0.8, -1.88, -0.42], [0.04, -0.08, -1.6]]}, {"site": "S2", "mean": -2.04, "tensor": [[-2.28, 0.89, -0.28], [0.78, -1.79, 0.33], [0, 0, -2.04]]}, {"site": "S3", "mean": -2.19, "tensor": [[-2.26, 0.05, 0.03], [-0.03, -1.98, -1.45], [0.05, -0.36, -2.33]]}], "infrared_active_frequencies_cm-1": [30, 35, 40, 43, 46, 50, 58, 67, 70, 79, 86, 97, 102, 120, 122, 156, 164, 167, 169, 181, 191, 200, 202, 245, 257, 265, 271, 285, 292, 293, 312, 362, 368], "permittivity_that_each_adds": [0.0, 1.2, 0.01, 1.12, 0.01, 0.1, 0.48, 0.14, 0.56, 0.28, 0.46, 0.49, 0.07, 0.21, 0.02, 0.35, 0.13, 0.01, 0.75, 0.05, 0.11, 0.02, 0.14, 0.0, 0.05, 0.37, 0.04, 0.0, 0.4, 0.27, 0.02, 0.13, 0.02], "other_optical_frequencies_cm-1": [20, 22, 31, 38, 42, 44, 51, 58, 63, 64, 66, 74, 79, 87, 98, 100, 123, 128, 154, 163, 168, 168, 183, 191, 201, 203, 246, 256, 270, 285, 286, 294, 294, 316, 367, 376], "highest_polar_longitudinal_frequency_cm-1": 378}, "ground_state": {"method": "r²SCAN+rVV10", "program": "dft", "energy_above_hull_meV_per_atom": 1, "magnetic_order": "none"}, "notes_on_the_results": {"notes": ["Of the 8.02 that the ions add to the mean permittivity, 1.20 comes from the vibration at 35 cm⁻¹ (kinetic energy 66% Hg, 19% Sb and 11% S), 1.12 from that at 43 cm⁻¹ (48% Hg, 18% K, 18% Sb and 16% S) and 0.75 from that at 169 cm⁻¹ (81% S and 13% Sb). The polar vibrations' mean frequency, weighted by what each adds and taken over inverse squares, is 61 cm⁻¹.", "The lowest optical vibration's kinetic energy is 73% Hg, 13% Sb and 12% S, and the highest one's 85% S and 14% Sb.", "The lowest vibration at Γ, at 20 cm⁻¹, is too near zero to tell whether the crystal would distort.", "The structure's symmetry forbids piezoelectricity."]}, "run_times": {"this_property": ["r²SCAN+rVV10 finite-difference Γ-point phonons with their ground state (24 atoms, 24 k-points): 15 min on 16 vCPUs (Intel Xeon).", "r²SCAN DFPT permittivity and Born charges with their ground state (24 atoms, 24 k-points, further k-points of its own for the field's response): 2.9 min on 16 vCPUs (Intel Xeon).", "Together these used 4.8 vCPU-hours."]}}